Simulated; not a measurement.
{"formula": "Ba4Ga4SnSe12", "space_group": "P-42_1c", "property": "a calculation that gave no result", "of": "a U for most anions' p and metals' d shells, and the gap", "method": {"name": "ACBN0, starting from the crystal as relaxed in r²SCAN+rVV10", "program": "Octopus 16.4", "in_general": "ACBN0 gives most anions' p shells and most metals' filled or filling d shells a U, from their Hartree–Fock energy, self-consistently in PBEsol without spin–orbit coupling. Its orbitals aren't orthogonalised, which can change gaps by 1 eV. A magnet starts from its ground state's order, and its orbitals' states aren't searched. On 67 crystals, four magnetic, our tests missed measured gaps by 0.5 eV on average, and by up to 2.4. Our own scripts read the gaps from them."}, "notes": ["Its times may leave out other runs that it had begun."], "structure": {"cell": {"a": 13.663, "c": 6.487}, "sites": [["Ba", "8e", 0.0207, 0.3062, 0.4534], ["Ga", "8e", 0.1431, 0.7556, 0.9477], ["Sn", "2a", 0, 0, 0], ["Se", "8e", 0.0138, 0.6417, 0.9559], ["Se", "8e", 0.0919, 0.8947, 0.7422], ["Se", "8e", 0.1961, 0.794, 0.2924]], "relaxed_in": "r²SCAN+rVV10", "starting_structure": "a measured one from the Crystallography Open Database"}, "notes_on_the_results": {"notes": ["The calculation was stopped at our limit on time or memory, which doesn't show that ACBN0 fails here."]}, "run_times": {"this_calculation": ["Octopus, PBEsol ACBN0 self-consistent DFT+U ground state, unfinished (42 atoms, 16 k-points, 38×80×80 real-space grid): 9.8 h on 60 vCPUs (Intel Xeon)."]}}